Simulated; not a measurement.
{"series": "A free film of rutile (P4₂/mnm) SnO2 with (101) faces, 6 layers of cations thick, at its crystal's own lattice, with both faces ended alike", "what_changes": "the ending", "about": "These values are gathered from the members' own records, and the series may have further members that aren't given here. A pair of members is compared in the methods that have both. The methods disagree on it if two put it in opposite orders, each by more than any stated margin, and it's otherwise too close to tell if one is within that margin. Signs are counted likewise. A percentage is null where the mean size is within the margin. Agreement between methods doesn't show that they're right.", "quantities": [{"quantity": "the film's gap, in eV", "methods_and_checks": [{"for": ["bare"], "about": "Single points, in VASP unless another code is named, on r²SCAN+rVV10 structures that the learned potential PET-MAD searched, at 0 K with static nuclei. One-shot HSE06 is HSE06's energy and levels on r²SCAN+rVV10's orbitals, without self-consistency. The crystals' ionisation energies in HSE06, one-shot or self-consistent, against 9 from photoemission on oxides and GaN: 7% off on average (our mark is 10%), and 3 are too large in size; the changes between them are 71% off (mark 50%), and 24 of 27 go the right way. This missed our marks. A search with twice the effort, from another seed, found a lower form, by over 0.02 J/m², in 0 of 40 bare films that keep their phase. The largest gain was 0.00 J/m², or 0% of their mean surface energy. The records give the forms so found, but a film with no such start may have missed as much. One-shot gaps are wider than self-consistent ones by 10% in TiO2, 32% in CeO2, and within 5% of them in our other compounds that had both."}, {"for": ["1 × (HF taken up) on each face", "3 × (HF taken up) on each face", "1 × (HCl taken up) on each face", "1 × (NH3 taken up) on each face", "1 × (O replaced by NH) on each face"], "about": "Single points, in VASP unless another code is named, on r²SCAN+rVV10 structures that the learned potential PET-MAD searched, at 0 K with static nuclei. One-shot HSE06 is HSE06's energy and levels on r²SCAN+rVV10's orbitals, without self-consistency. The crystals' ionisation energies in HSE06, one-shot or self-consistent, against 9 from photoemission on oxides and GaN: 7% off on average (our mark is 10%), and 3 are too large in size; the changes between them are 71% off (mark 50%), and 24 of 27 go the right way. This missed our marks. A search with twice the effort, from another seed, found a lower form, by over 0.02 J/m², in 3 of 34 films with an ending or moved ions that keep their phase. The largest gain was 0.09 J/m², or 8% of their mean surface energy. The records give the forms so found, but a film with no such start may have missed as much. With hydrogen on the faces, the levels depend on which of several nearly tied arrangements is lowest. In 33 of our first 94 watered films with several forms, those within 0.1 eV of each other differed by over 0.5 eV in the vacuum's step, and by up to 1.9 eV, or 30% of an ionisation energy. One-shot gaps are wider than self-consistent ones by 10% in TiO2, 32% in CeO2, and within 5% of them in our other compounds that had both."}, {"for": ["1 × (O replaced by 2 F) on each face", "1 × (O replaced by 2 Cl) on each face", "1 × (3 O replaced by 2 N) on each face", "1 × (O added as a peroxide) on each face"], "about": "Single points, in VASP unless another code is named, on r²SCAN+rVV10 structures that the learned potential PET-MAD searched, at 0 K with static nuclei. One-shot HSE06 is HSE06's energy and levels on r²SCAN+rVV10's orbitals, without self-consistency. The crystals' ionisation energies in HSE06, one-shot or self-consistent, against 9 from photoemission on oxides and GaN: 7% off on average (our mark is 10%), and 3 are too large in size; the changes between them are 71% off (mark 50%), and 24 of 27 go the right way. This missed our marks. A search with twice the effort, from another seed, found a lower form, by over 0.02 J/m², in 3 of 34 films with an ending or moved ions that keep their phase. The largest gain was 0.09 J/m², or 8% of their mean surface energy. The records give the forms so found, but a film with no such start may have missed as much. One-shot gaps are wider than self-consistent ones by 10% in TiO2, 32% in CeO2, and within 5% of them in our other compounds that had both."}], "members": [{"member": "bare", "r²SCAN+rVV10": 1.33, "one-shot HSE06": 2.37}, {"member": "1 × (HF taken up) on each face", "r²SCAN+rVV10": 1.9, "one-shot HSE06": 2.98}, {"member": "3 × (HF taken up) on each face", "note": "Some of its molecules are on no cation, and its levels depend on how those are turned, so they aren't compared."}, {"member": "1 × (HCl taken up) on each face", "r²SCAN+rVV10": 1.92, "one-shot HSE06": 2.96}, {"member": "1 × (NH3 taken up) on each face", "r²SCAN+rVV10": 1.72, "one-shot HSE06": 2.78}, {"member": "1 × (O replaced by 2 F) on each face", "r²SCAN+rVV10": 1.9, "one-shot HSE06": 2.99}, {"member": "1 × (O replaced by 2 Cl) on each face", "note": "It was cut through a plane of cations, which left at least one face grooved or stepped, with its outer plane only partly filled. Its layers here are equal groups of cations in order of their heights as cut, and one may span two planes. It lies on another cut of the crystal than the one that breaks the fewest bonds, on which it ended higher or left its phase. Like films may lie on either cut, and a difference between them can be mainly due to that. The bare film that its change counts from lies on another cut of the crystal, so that change includes rearranging the film from one cut to the other.", "r²SCAN+rVV10": 1.74, "one-shot HSE06": 2.74}, {"member": "1 × (O replaced by NH) on each face", "r²SCAN+rVV10": 1.14, "one-shot HSE06": 1.96}, {"member": "1 × (3 O replaced by 2 N) on each face", "r²SCAN+rVV10": 1.26, "one-shot HSE06": 2.06}, {"member": "1 × (O added as a peroxide) on each face", "r²SCAN+rVV10": 1.01, "one-shot HSE06": 2.12}], "agreement": {"margin": 0.05, "one-shot HSE06 against r²SCAN+rVV10": {"on_each_member's_sign": {"agree": 9, "disagree": 0}, "on_each_pair's_order": {"agree": 30, "disagree": 2, "too_close_to_tell": 4}, "mean_difference": 1.0, "mean_absolute_difference_as_percent_of_the_mean_size": 64.9, "mean_absolute_difference_in_changes_between_members_as_percent_of_their_mean_size": 29.3}}}, {"quantity": "the crystal's ionisation energy through the film's faces, as their mean, in eV", "methods_and_checks": [{"for": ["bare"], "about": "Single points, in VASP unless another code is named, on r²SCAN+rVV10 structures that the learned potential PET-MAD searched, at 0 K with static nuclei. One-shot HSE06 is HSE06's energy and levels on r²SCAN+rVV10's orbitals, without self-consistency. The crystals' ionisation energies in HSE06, one-shot or self-consistent, against 9 from photoemission on oxides and GaN: 7% off on average (our mark is 10%), and 3 are too large in size; the changes between them are 71% off (mark 50%), and 24 of 27 go the right way. This missed our marks. A search with twice the effort, from another seed, found a lower form, by over 0.02 J/m², in 0 of 40 bare films that keep their phase. The largest gain was 0.00 J/m², or 0% of their mean surface energy. The records give the forms so found, but a film with no such start may have missed as much. One-shot gaps are wider than self-consistent ones by 10% in TiO2, 32% in CeO2, and within 5% of them in our other compounds that had both."}, {"for": ["1 × (HF taken up) on each face", "3 × (HF taken up) on each face", "1 × (HCl taken up) on each face", "1 × (NH3 taken up) on each face", "1 × (O replaced by NH) on each face"], "about": "Single points, in VASP unless another code is named, on r²SCAN+rVV10 structures that the learned potential PET-MAD searched, at 0 K with static nuclei. One-shot HSE06 is HSE06's energy and levels on r²SCAN+rVV10's orbitals, without self-consistency. The crystals' ionisation energies in HSE06, one-shot or self-consistent, against 9 from photoemission on oxides and GaN: 7% off on average (our mark is 10%), and 3 are too large in size; the changes between them are 71% off (mark 50%), and 24 of 27 go the right way. This missed our marks. A search with twice the effort, from another seed, found a lower form, by over 0.02 J/m², in 3 of 34 films with an ending or moved ions that keep their phase. The largest gain was 0.09 J/m², or 8% of their mean surface energy. The records give the forms so found, but a film with no such start may have missed as much. With hydrogen on the faces, the levels depend on which of several nearly tied arrangements is lowest. In 33 of our first 94 watered films with several forms, those within 0.1 eV of each other differed by over 0.5 eV in the vacuum's step, and by up to 1.9 eV, or 30% of an ionisation energy. One-shot gaps are wider than self-consistent ones by 10% in TiO2, 32% in CeO2, and within 5% of them in our other compounds that had both."}, {"for": ["1 × (O replaced by 2 F) on each face", "1 × (O replaced by 2 Cl) on each face", "1 × (3 O replaced by 2 N) on each face", "1 × (O added as a peroxide) on each face"], "about": "Single points, in VASP unless another code is named, on r²SCAN+rVV10 structures that the learned potential PET-MAD searched, at 0 K with static nuclei. One-shot HSE06 is HSE06's energy and levels on r²SCAN+rVV10's orbitals, without self-consistency. The crystals' ionisation energies in HSE06, one-shot or self-consistent, against 9 from photoemission on oxides and GaN: 7% off on average (our mark is 10%), and 3 are too large in size; the changes between them are 71% off (mark 50%), and 24 of 27 go the right way. This missed our marks. A search with twice the effort, from another seed, found a lower form, by over 0.02 J/m², in 3 of 34 films with an ending or moved ions that keep their phase. The largest gain was 0.09 J/m², or 8% of their mean surface energy. The records give the forms so found, but a film with no such start may have missed as much. One-shot gaps are wider than self-consistent ones by 10% in TiO2, 32% in CeO2, and within 5% of them in our other compounds that had both."}], "members": [{"member": "bare", "r²SCAN+rVV10": 7.79, "one-shot HSE06": 8.66}, {"member": "1 × (HF taken up) on each face", "r²SCAN+rVV10": 8.4, "one-shot HSE06": 9.28}, {"member": "3 × (HF taken up) on each face", "note": "Some of its molecules are on no cation, and its levels depend on how those are turned, so they aren't compared."}, {"member": "1 × (HCl taken up) on each face", "r²SCAN+rVV10": 8.27, "one-shot HSE06": 9.14}, {"member": "1 × (NH3 taken up) on each face", "r²SCAN+rVV10": 5.32, "one-shot HSE06": 6.19}, {"member": "1 × (O replaced by 2 F) on each face", "r²SCAN+rVV10": 9.11, "one-shot HSE06": 9.98}, {"member": "1 × (O replaced by 2 Cl) on each face", "note": "It was cut through a plane of cations, which left at least one face grooved or stepped, with its outer plane only partly filled. Its layers here are equal groups of cations in order of their heights as cut, and one may span two planes. It lies on another cut of the crystal than the one that breaks the fewest bonds, on which it ended higher or left its phase. Like films may lie on either cut, and a difference between them can be mainly due to that. The bare film that its change counts from lies on another cut of the crystal, so that change includes rearranging the film from one cut to the other.", "r²SCAN+rVV10": 7.98, "one-shot HSE06": 8.85}, {"member": "1 × (O replaced by NH) on each face", "r²SCAN+rVV10": 6.81, "one-shot HSE06": 7.68}, {"member": "1 × (3 O replaced by 2 N) on each face", "r²SCAN+rVV10": 7.14, "one-shot HSE06": 8.02}, {"member": "1 × (O added as a peroxide) on each face", "r²SCAN+rVV10": 8.65, "one-shot HSE06": 9.52}], "agreement": {"margin": 0.05, "one-shot HSE06 against r²SCAN+rVV10": {"on_each_member's_sign": {"agree": 9, "disagree": 0}, "on_each_pair's_order": {"agree": 36, "disagree": 0}, "mean_difference": 0.872, "mean_absolute_difference_as_percent_of_the_mean_size": 11.3, "mean_absolute_difference_in_changes_between_members_as_percent_of_their_mean_size": 0.3}}}, {"quantity": "the mean surface stress, in N/m", "methods_and_checks": [{"for": ["bare"], "about": "Single points, in VASP unless another code is named, on r²SCAN+rVV10 structures that the learned potential PET-MAD searched, at 0 K with static nuclei. One-shot HSE06 is HSE06's energy and levels on r²SCAN+rVV10's orbitals, without self-consistency. It hasn't been checked against measurements. A search with twice the effort, from another seed, found a lower form, by over 0.02 J/m², in 0 of 40 bare films that keep their phase. The largest gain was 0.00 J/m², or 0% of their mean surface energy. The records give the forms so found, but a film with no such start may have missed as much."}, {"for": ["1 × (HF taken up) on each face", "3 × (HF taken up) on each face", "1 × (HCl taken up) on each face", "1 × (NH3 taken up) on each face", "1 × (O replaced by 2 F) on each face", "1 × (O replaced by 2 Cl) on each face", "1 × (O replaced by NH) on each face", "1 × (3 O replaced by 2 N) on each face", "1 × (O added as a peroxide) on each face"], "about": "Single points, in VASP unless another code is named, on r²SCAN+rVV10 structures that the learned potential PET-MAD searched, at 0 K with static nuclei. One-shot HSE06 is HSE06's energy and levels on r²SCAN+rVV10's orbitals, without self-consistency. It hasn't been checked against measurements. A search with twice the effort, from another seed, found a lower form, by over 0.02 J/m², in 3 of 34 films with an ending or moved ions that keep their phase. The largest gain was 0.09 J/m², or 8% of their mean surface energy. The records give the forms so found, but a film with no such start may have missed as much."}], "members": [{"member": "bare", "r²SCAN+rVV10": 3.18}, {"member": "1 × (HF taken up) on each face", "r²SCAN+rVV10": 1.43}, {"member": "3 × (HF taken up) on each face", "note": "Some of its molecules are on no cation, and its levels depend on how those are turned, so they aren't compared.", "r²SCAN+rVV10": -0.73}, {"member": "1 × (HCl taken up) on each face", "r²SCAN+rVV10": 0.42}, {"member": "1 × (NH3 taken up) on each face", "r²SCAN+rVV10": 1.63}, {"member": "1 × (O replaced by 2 F) on each face", "r²SCAN+rVV10": 1.22}, {"member": "1 × (O replaced by 2 Cl) on each face", "note": "It was cut through a plane of cations, which left at least one face grooved or stepped, with its outer plane only partly filled. Its layers here are equal groups of cations in order of their heights as cut, and one may span two planes. It lies on another cut of the crystal than the one that breaks the fewest bonds, on which it ended higher or left its phase. Like films may lie on either cut, and a difference between them can be mainly due to that. The bare film that its change counts from lies on another cut of the crystal, so that change includes rearranging the film from one cut to the other.", "r²SCAN+rVV10": -1.48}, {"member": "1 × (O replaced by NH) on each face", "r²SCAN+rVV10": 2.4}, {"member": "1 × (3 O replaced by 2 N) on each face", "r²SCAN+rVV10": -1.79}, {"member": "1 × (O added as a peroxide) on each face", "r²SCAN+rVV10": 1.16}]}, {"quantity": "the mean surface energy of its two faces, against free HF at 0 K, in J/m²", "methods_and_checks": ["Single points, in VASP unless another code is named, on r²SCAN+rVV10 structures that the learned potential PET-MAD searched, at 0 K with static nuclei. One-shot HSE06 is HSE06's energy and levels on r²SCAN+rVV10's orbitals, without self-consistency. It hasn't been checked against measurements. A search with twice the effort, from another seed, found a lower form, by over 0.02 J/m², in 3 of 34 films with an ending or moved ions that keep their phase. The largest gain was 0.09 J/m², or 8% of their mean surface energy. The records give the forms so found, but a film with no such start may have missed as much."], "members": [{"member": "1 × (HF taken up) on each face", "r²SCAN+rVV10": 0.59, "r²SCAN": 0.445, "PBEsol": 0.372, "LDA": 0.385, "one-shot HSE06": 0.445}, {"member": "3 × (HF taken up) on each face", "note": "Some of its molecules are on no cation, and its levels depend on how those are turned, so they aren't compared.", "r²SCAN+rVV10": -0.996, "r²SCAN": -1.026, "PBEsol": -0.984, "LDA": -1.351, "one-shot HSE06": -0.872}], "agreement": {"margin": 0.02, "all methods": {"on_each_member's_sign": {"agree": 2, "disagree": 0}, "on_each_pair's_order": {"agree": 1, "disagree": 0}}, "r²SCAN against r²SCAN+rVV10": {"on_each_member's_sign": {"agree": 2, "disagree": 0}, "on_each_pair's_order": {"agree": 1, "disagree": 0}, "mean_difference": -0.0875, "mean_absolute_difference_as_percent_of_the_mean_size": 11.0, "mean_absolute_difference_in_changes_between_members_as_percent_of_their_mean_size": 7.3}, "PBEsol against r²SCAN+rVV10": {"on_each_member's_sign": {"agree": 2, "disagree": 0}, "on_each_pair's_order": {"agree": 1, "disagree": 0}, "mean_difference": -0.103, "mean_absolute_difference_as_percent_of_the_mean_size": 14.5, "mean_absolute_difference_in_changes_between_members_as_percent_of_their_mean_size": 14.5}, "LDA against r²SCAN+rVV10": {"on_each_member's_sign": {"agree": 2, "disagree": 0}, "on_each_pair's_order": {"agree": 1, "disagree": 0}, "mean_difference": -0.28, "mean_absolute_difference_as_percent_of_the_mean_size": 35.3, "mean_absolute_difference_in_changes_between_members_as_percent_of_their_mean_size": 9.5}, "one-shot HSE06 against r²SCAN+rVV10": {"on_each_member's_sign": {"agree": 2, "disagree": 0}, "on_each_pair's_order": {"agree": 1, "disagree": 0}, "mean_difference": -0.0105, "mean_absolute_difference_as_percent_of_the_mean_size": 17.0, "mean_absolute_difference_in_changes_between_members_as_percent_of_their_mean_size": 17.0}}}, {"quantity": "the film's energy over the compound's usual crystal, against free HF at 0 K, in meV per cation", "methods_and_checks": ["Single points, in VASP unless another code is named, on r²SCAN+rVV10 structures that the learned potential PET-MAD searched, at 0 K with static nuclei. One-shot HSE06 is HSE06's energy and levels on r²SCAN+rVV10's orbitals, without self-consistency. It hasn't been checked against measurements. A search with twice the effort, from another seed, found a lower form, by over 0.02 J/m², in 3 of 34 films with an ending or moved ions that keep their phase. The largest gain was 0.09 J/m², or 8% of their mean surface energy. The records give the forms so found, but a film with no such start may have missed as much."], "members": [{"member": "1 × (HF taken up) on each face", "r²SCAN+rVV10": 166.9, "r²SCAN": 125.8, "PBEsol": 105.2, "LDA": 108.9, "one-shot HSE06": 125.7}, {"member": "3 × (HF taken up) on each face", "note": "Some of its molecules are on no cation, and its levels depend on how those are turned, so they aren't compared.", "r²SCAN+rVV10": -281.7, "r²SCAN": -290.2, "PBEsol": -278.4, "LDA": -382.0, "one-shot HSE06": -246.5}], "agreement": {"margin": 3.0, "all methods": {"on_each_member's_sign": {"agree": 2, "disagree": 0}, "on_each_pair's_order": {"agree": 1, "disagree": 0}}, "r²SCAN against r²SCAN+rVV10": {"on_each_member's_sign": {"agree": 2, "disagree": 0}, "on_each_pair's_order": {"agree": 1, "disagree": 0}, "mean_difference": -24.8, "mean_absolute_difference_as_percent_of_the_mean_size": 11.1, "mean_absolute_difference_in_changes_between_members_as_percent_of_their_mean_size": 7.3}, "PBEsol against r²SCAN+rVV10": {"on_each_member's_sign": {"agree": 2, "disagree": 0}, "on_each_pair's_order": {"agree": 1, "disagree": 0}, "mean_difference": -29.2, "mean_absolute_difference_as_percent_of_the_mean_size": 14.5, "mean_absolute_difference_in_changes_between_members_as_percent_of_their_mean_size": 14.5}, "LDA against r²SCAN+rVV10": {"on_each_member's_sign": {"agree": 2, "disagree": 0}, "on_each_pair's_order": {"agree": 1, "disagree": 0}, "mean_difference": -79.2, "mean_absolute_difference_as_percent_of_the_mean_size": 35.3, "mean_absolute_difference_in_changes_between_members_as_percent_of_their_mean_size": 9.4}, "one-shot HSE06 against r²SCAN+rVV10": {"on_each_member's_sign": {"agree": 2, "disagree": 0}, "on_each_pair's_order": {"agree": 1, "disagree": 0}, "mean_difference": -3.0, "mean_absolute_difference_as_percent_of_the_mean_size": 17.0, "mean_absolute_difference_in_changes_between_members_as_percent_of_their_mean_size": 17.0}}}, {"quantity": "the energy of the change from the bare film, against free HF at 0 K, in eV for each (HF taken up)", "methods_and_checks": ["Single points, in VASP unless another code is named, on r²SCAN+rVV10 structures that the learned potential PET-MAD searched, at 0 K with static nuclei. One-shot HSE06 is HSE06's energy and levels on r²SCAN+rVV10's orbitals, without self-consistency. It hasn't been checked against measurements. A search with twice the effort, from another seed, found a lower form, by over 0.02 J/m², in 3 of 34 films with an ending or moved ions that keep their phase. The largest gain was 0.09 J/m², or 8% of their mean surface energy. The records give the forms so found, but a film with no such start may have missed as much."], "members": [{"member": "1 × (HF taken up) on each face", "r²SCAN+rVV10": -2.277, "r²SCAN": -2.169, "PBEsol": -2.01, "LDA": -2.402, "one-shot HSE06": -2.029}, {"member": "3 × (HF taken up) on each face", "note": "Some of its molecules are on no cation, and its levels depend on how those are turned, so they aren't compared.", "r²SCAN+rVV10": -1.656, "r²SCAN": -1.555, "PBEsol": -1.437, "LDA": -1.782, "one-shot HSE06": -1.421}], "agreement": {"margin": 0.03, "all methods": {"on_each_member's_sign": {"agree": 2, "disagree": 0}, "on_each_pair's_order": {"agree": 1, "disagree": 0}}, "r²SCAN against r²SCAN+rVV10": {"on_each_member's_sign": {"agree": 2, "disagree": 0}, "on_each_pair's_order": {"agree": 1, "disagree": 0}, "mean_difference": 0.105, "mean_absolute_difference_as_percent_of_the_mean_size": 5.3, "mean_absolute_difference_in_changes_between_members_as_percent_of_their_mean_size": 1.1}, "PBEsol against r²SCAN+rVV10": {"on_each_member's_sign": {"agree": 2, "disagree": 0}, "on_each_pair's_order": {"agree": 1, "disagree": 0}, "mean_difference": 0.243, "mean_absolute_difference_as_percent_of_the_mean_size": 12.4, "mean_absolute_difference_in_changes_between_members_as_percent_of_their_mean_size": 7.7}, "LDA against r²SCAN+rVV10": {"on_each_member's_sign": {"agree": 2, "disagree": 0}, "on_each_pair's_order": {"agree": 1, "disagree": 0}, "mean_difference": -0.126, "mean_absolute_difference_as_percent_of_the_mean_size": 6.4, "mean_absolute_difference_in_changes_between_members_as_percent_of_their_mean_size": 0.2}, "one-shot HSE06 against r²SCAN+rVV10": {"on_each_member's_sign": {"agree": 2, "disagree": 0}, "on_each_pair's_order": {"agree": 1, "disagree": 0}, "mean_difference": 0.242, "mean_absolute_difference_as_percent_of_the_mean_size": 12.3, "mean_absolute_difference_in_changes_between_members_as_percent_of_their_mean_size": 2.1}}}, {"quantity": "the mean surface energy of its two faces, against free NH3 and H2O at 0 K, in J/m²", "methods_and_checks": ["Single points, in VASP unless another code is named, on r²SCAN+rVV10 structures that the learned potential PET-MAD searched, at 0 K with static nuclei. One-shot HSE06 is HSE06's energy and levels on r²SCAN+rVV10's orbitals, without self-consistency. It hasn't been checked against measurements. A search with twice the effort, from another seed, found a lower form, by over 0.02 J/m², in 3 of 34 films with an ending or moved ions that keep their phase. The largest gain was 0.09 J/m², or 8% of their mean surface energy. The records give the forms so found, but a film with no such start may have missed as much."], "members": [{"member": "1 × (O replaced by NH) on each face", "r²SCAN+rVV10": 2.193, "r²SCAN": 2.003, "PBEsol": 1.764, "LDA": 1.99, "one-shot HSE06": 1.889}, {"member": "1 × (3 O replaced by 2 N) on each face", "r²SCAN+rVV10": 4.467, "r²SCAN": 4.239, "PBEsol": 3.626, "LDA": 4.054, "one-shot HSE06": 3.9}], "agreement": {"margin": 0.02, "all methods": {"on_each_member's_sign": {"agree": 2, "disagree": 0}, "on_each_pair's_order": {"agree": 1, "disagree": 0}}, "r²SCAN against r²SCAN+rVV10": {"on_each_member's_sign": {"agree": 2, "disagree": 0}, "on_each_pair's_order": {"agree": 1, "disagree": 0}, "mean_difference": -0.209, "mean_absolute_difference_as_percent_of_the_mean_size": 6.3, "mean_absolute_difference_in_changes_between_members_as_percent_of_their_mean_size": 1.7}, "PBEsol against r²SCAN+rVV10": {"on_each_member's_sign": {"agree": 2, "disagree": 0}, "on_each_pair's_order": {"agree": 1, "disagree": 0}, "mean_difference": -0.635, "mean_absolute_difference_as_percent_of_the_mean_size": 19.1, "mean_absolute_difference_in_changes_between_members_as_percent_of_their_mean_size": 18.1}, "LDA against r²SCAN+rVV10": {"on_each_member's_sign": {"agree": 2, "disagree": 0}, "on_each_pair's_order": {"agree": 1, "disagree": 0}, "mean_difference": -0.308, "mean_absolute_difference_as_percent_of_the_mean_size": 9.2, "mean_absolute_difference_in_changes_between_members_as_percent_of_their_mean_size": 9.2}, "one-shot HSE06 against r²SCAN+rVV10": {"on_each_member's_sign": {"agree": 2, "disagree": 0}, "on_each_pair's_order": {"agree": 1, "disagree": 0}, "mean_difference": -0.435, "mean_absolute_difference_as_percent_of_the_mean_size": 13.1, "mean_absolute_difference_in_changes_between_members_as_percent_of_their_mean_size": 11.6}}}, {"quantity": "the film's energy over the compound's usual crystal, against free NH3 and H2O at 0 K, in meV per cation", "methods_and_checks": ["Single points, in VASP unless another code is named, on r²SCAN+rVV10 structures that the learned potential PET-MAD searched, at 0 K with static nuclei. One-shot HSE06 is HSE06's energy and levels on r²SCAN+rVV10's orbitals, without self-consistency. It hasn't been checked against measurements. A search with twice the effort, from another seed, found a lower form, by over 0.02 J/m², in 3 of 34 films with an ending or moved ions that keep their phase. The largest gain was 0.09 J/m², or 8% of their mean surface energy. The records give the forms so found, but a film with no such start may have missed as much."], "members": [{"member": "1 × (O replaced by NH) on each face", "r²SCAN+rVV10": 620.2, "r²SCAN": 566.4, "PBEsol": 498.9, "LDA": 562.8, "one-shot HSE06": 534.2}, {"member": "1 × (3 O replaced by 2 N) on each face", "r²SCAN+rVV10": 1263.2, "r²SCAN": 1198.7, "PBEsol": 1025.5, "LDA": 1146.6, "one-shot HSE06": 1102.9}], "agreement": {"margin": 3.0, "all methods": {"on_each_member's_sign": {"agree": 2, "disagree": 0}, "on_each_pair's_order": {"agree": 1, "disagree": 0}}, "r²SCAN against r²SCAN+rVV10": {"on_each_member's_sign": {"agree": 2, "disagree": 0}, "on_each_pair's_order": {"agree": 1, "disagree": 0}, "mean_difference": -59.2, "mean_absolute_difference_as_percent_of_the_mean_size": 6.3, "mean_absolute_difference_in_changes_between_members_as_percent_of_their_mean_size": 1.7}, "PBEsol against r²SCAN+rVV10": {"on_each_member's_sign": {"agree": 2, "disagree": 0}, "on_each_pair's_order": {"agree": 1, "disagree": 0}, "mean_difference": -180.0, "mean_absolute_difference_as_percent_of_the_mean_size": 19.1, "mean_absolute_difference_in_changes_between_members_as_percent_of_their_mean_size": 18.1}, "LDA against r²SCAN+rVV10": {"on_each_member's_sign": {"agree": 2, "disagree": 0}, "on_each_pair's_order": {"agree": 1, "disagree": 0}, "mean_difference": -87.0, "mean_absolute_difference_as_percent_of_the_mean_size": 9.2, "mean_absolute_difference_in_changes_between_members_as_percent_of_their_mean_size": 9.2}, "one-shot HSE06 against r²SCAN+rVV10": {"on_each_member's_sign": {"agree": 2, "disagree": 0}, "on_each_pair's_order": {"agree": 1, "disagree": 0}, "mean_difference": -123.0, "mean_absolute_difference_as_percent_of_the_mean_size": 13.1, "mean_absolute_difference_in_changes_between_members_as_percent_of_their_mean_size": 11.6}}}]}